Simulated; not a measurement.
{"film": "amorphous In–Ga–Zn oxide (In:Ga:Zn = 4:1:1)", "defect": "one added H", "method": "Plane-wave PAW DFT in VASP 6.6.1, with the potentials In_d, Ga_d_GW, Zn, O and H, at 450 eV, in a periodic amorphous cell of about 72 metal atoms, made self-consistent at the one k-point (¼, ¼, ¼). Each run begins with a rough one in PBEsol, which in a charged cell gives a BRMIX warning, as it starts from neutral atoms. Every run is a single point at a structure that r²SCAN relaxed in our DFT code, in a cell that a learned potential had quenched. A defect's structure is a minimum from a search about one site. It needn't be the lowest there, nor its charge the stable one. The cell has one defect for about 100 O, and a uniform background cancels any charge. Its O are matched to the perfect film's by the least movement, which also names any vacant site, and a distance from the defect is from the nearest of that site and its H. r²SCAN and LAK are meta-GGAs, and HSE06 is a screened hybrid. A shift is a core electron's binding energy, as XPS sees it, less its element's mean in the perfect cell. An initial-state shift has no hole, and is that of the depth of r²SCAN's 1s level, for the metals too. A shift with the hole comes from the cost in total energy of taking an electron from one atom's O 1s, In 3d, Ga 2p or Zn 2p shell and out of the cell, while the valence electrons relax, without spin, and the atoms and the other core electrons are held. That cost less the 1s level's depth is set against its mean over eight O, or two atoms of that metal, drawn at random from the perfect cell, and the difference is added to the initial-state shift. A defect's cell is aligned with the perfect one on the levels of the half of the atoms that lie furthest from the defect. The atoms described are any hydroxyl's O, the nearest metal to any H on metal and, where electrons are trapped, the nearby metal or pair of metals whose spheres gain most s electrons in r²SCAN. Beside an H, those must also match the metals that hold the electrons in our DFT code. If that leaves no O or no metal, the most changed one is added, which is that within 4 Å whose 1s level the defect moves most, up or down. In, Ga and Zn count as bonded to O within 2.65, 2.35 and 2.5 Å, and to H within 2.45, 2.2 and 2.25, and H to O within 1.3.", "film's_making": "The film is modelled by 7 cubic, periodic and stoichiometric cells of 174 atoms, with no surface and no hydrogen of their own. A learned potential cooled each from a melt, at 10 K/ps from 1,900 to 700 K, at no pressure. 1 more of this film's cells was dropped for beginning to crystallise. r²SCAN relaxed the cells to zero pressure, though a cube keeps a shear stress of about 1 GPa, and aged them: it put a vacancy (neutral, and +2) or a proton at each O, or a hydride beside each metal atom, relaxed, undid that and relaxed again, and kept any form that was over 0.04 eV lower with no O–O or metal–metal bond. A wider search can still find lower ones. A sputtered or ALD film isn't made so, and its structure may differ.", "known_errors": "An initial-state shift can have the wrong sign beside a defect: in our first 450 or so defects, r²SCAN's hole added 0.4 to 1.0 eV at a hydroxyl, and took 0.3 to 1.0 eV from a metal with trapped electrons, 0.2 ± 0.1 from a hydride's metal and 0.1 ± 0.2 from an O beside a vacancy. Beside a charged defect that was alone, with no free carriers, the shifts would be roughly 0.2 eV higher for each positive charge and lower for each negative one, which can be 100% of them, and that isn't added. The few drawn atoms leave the zero of the shifts with a hole unsure by about 0.04 eV, or 8% of a shift of 0.5 eV. In five defects' cells, a cutoff of 600 eV or four k-points moved r²SCAN's shifts by at most 0.01 eV, or 2% of their mean size. Between gases, such shifts were within about 5% of those of PySCF with all electrons, though each metal had only two or three gases. No larger cell was tried, and no second code has repeated a film.", "lab_check": "Against hydroxyls' measured O 1s shifts in eight crystalline hydroxides and oxyhydroxides, r²SCAN's were 14% (0.16 eV) off on average, mostly too small, which passes our bar of 25%. LAK's and HSE06's were 12% off. In amorphous InGaZnO₄, ZnGa₂O₄ and ZnAl₂O₄, seven separations of O 1s from a metal's line, less the same in that metal's own oxide, were 92% (0.23 eV) off in r²SCAN, which misses that bar, though the sources themselves scatter by 0.1 to 0.3 eV. The shifts of metal–metal bonds in GaSe and InSe had the right sign and were 33% too small, but are too few for a test. No shift at a vacancy or a hydride was checked.", "series": "XPS shifts: added H atoms in amorphous In–Ga–Zn oxide (In:Ga:Zn = 4:1:1)", "cell": {"name": "cell 4, site 133", "atoms_with_no_defect": "In48 Ga12 Zn12 O102", "side_Å": 13.05, "film's_density_g/cm³": 6.37}, "charge": "+1", "hydrogen_is": "a hydroxyl", "atoms_within_4_Å_of_the_defect_or_described_below,_by_their_numbers_in_this_cell,_xyz_in_Å": "H 174: 0.00 0.00 0.00; O 153: 0.02 0.78 -0.65; O 74: -0.34 -1.23 1.03; Zn 61: -1.19 2.07 0.44; In 24: -0.73 -0.38 -2.33; O 100: 2.30 -0.74 -0.73; In 8: 2.25 1.28 -0.37; O 77: -2.41 -0.57 -0.88; O 95: -1.18 1.05 2.14; O 94: 1.77 1.25 1.62; In 30: 0.55 -0.11 2.67; In 7: -2.32 -0.67 1.29; Zn 65: 1.22 -2.65 -1.70; In 33: 0.24 -3.18 1.52; O 163: 1.12 -1.40 -3.14; O 116: 0.03 3.59 0.54; O 122: -0.44 1.39 -3.39; O 156: 1.81 -1.93 2.58; O 73: -3.16 1.92 0.37; O 133: 1.76 -3.35 0.04; In 9: 3.16 -1.96 0.82; O 164: 2.14 2.78 -1.75", "atoms": [{"line": "O 1s of atom 153", "is": "a hydroxyl's O", "neighbours_(and_how_many_O_each_metal_has)": "Zn at 2.08 Å (4 O), In at 2.17 Å (5 O), In at 2.31 Å (5 O); H at 1.009 Å", "from_the_defect_Å": 1.01, "in_the_perfect_film": "Zn at 2.05 Å (4 O), Ga at 2.05 Å (5 O), In at 2.17 Å (5 O), In at 2.23 Å (5 O)", "moved_from_there_Å": 0.76, "initial-state_shift_in_r²SCAN_eV": 0.69, "of_which_the_change_from_the_perfect_film_eV": 0.55, "shift_with_the_hole_eV": {"r²SCAN": 1.2, "LAK": 1.31, "HSE06": 1.21}}, {"line": "In 3d of atom 7", "is": "the most changed metal within 4 Å", "neighbours": "O at 2.05, 2.07, 2.17, 2.23 and 2.29 Å; nearest metal Zn at 3.08 Å", "from_the_defect_Å": 2.73, "in_the_perfect_film": "O at 2.05, 2.06, 2.16, 2.20 and 2.30 Å; nearest metal Zn at 3.08 Å", "moved_from_there_Å": 0.1, "initial-state_shift_in_r²SCAN_eV": 0.05, "of_which_the_change_from_the_perfect_film_eV": 0.17, "shift_with_the_hole_eV": {"r²SCAN": 0.0, "LAK": 0.01, "HSE06": -0.02}}], "other_atoms_within_4_Å": {"columns": "the atom (and its neighbours), its distance from the defect in Å, its initial-state shift in r²SCAN, and the change in that from the perfect film, in eV", "rows": ["O 74 (In3) 1.64 -0.51 0.28", "Zn 61 (4 O) 2.43 -0.02 0.04", "In 24 (5 O) 2.47 0.77 0.14", "O 100 (In3Zn) 2.53 0.12 -0.06", "In 8 (5 O) 2.62 0.11 0.13", "O 77 (In3Ga) 2.63 0.00 -0.06", "O 95 (In2Zn2) 2.66 -0.51 -0.07", "O 94 (In2GaZn) 2.70 0.07 0.00", "In 30 (6 O) 2.73 -0.33 0.05", "Zn 65 (5 O) 3.37 0.43 -0.08", "In 33 (6 O) 3.54 -0.80 0.00", "O 163 (In3Zn) 3.61 0.36 -0.07", "O 116 (In2Zn2) 3.63 -0.03 0.15", "O 122 (In2Ga) 3.69 0.54 0.51", "O 156 (In4) 3.70 -0.48 -0.16", "O 73 (In2Zn) 3.72 -0.03 0.09", "O 133 (In3Zn) 3.79 -0.07 -0.12", "In 9 (6 O, was 5 O) 3.80 0.07 -0.14", "O 164 (In2GaZn) 3.92 0.73 0.46"]}, "initial-state_shifts_in_r²SCAN_of_the_cell's_101_O_other_than_a_hydroxyl's": {"mean_change_from_the_perfect_film_of_the_12_within_4_Å_eV": 0.08, "greatest_eV": {"here": 0.79, "at_the_same_sites_in_the_perfect_film": 0.64}, "number_over_+0.8_eV": {"here": 0, "at_the_same_sites_in_the_perfect_film": 0}}, "rough_addition_to_the_shifts_beside_the_defect_if_it_were_alone,_with_no_background_or_free_carriers,_as_a_point_charge_in_the_film's_calculated_static_permittivity_eV": 0.18, "mean_seconds_for_one_hole_on_16_vCPUs,_with_the_last_two_starting_from_r²SCAN's_orbitals": {"the start in PBEsol": 276, "r²SCAN": 417, "LAK": 553, "HSE06": 3105}, "run_times": ["r²SCAN ground state, with core levels and field gradients, in VASP, 2 runs (174 to 175 atoms): 696 to 749 s each on 16 vCPUs (AMD EPYC).", "single points with a core hole in r²SCAN, then LAK, then HSE06, in VASP, 2 runs (175 atoms): 4,210 to 4,493 s each on 16 vCPUs (AMD EPYC).", "LAK ground state, with core levels and field gradients, in VASP (175 atoms): 1,815 s on 16 vCPUs (Intel Xeon).", "HSE06 ground state, with core levels and field gradients, in VASP (175 atoms): 3,718 s on 16 vCPUs (Intel Xeon)."]}